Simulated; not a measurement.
{"formula": "Sr5P4", "space_group": "Cmce", "property": "large polarons", "method": {"name": "r²SCAN+rVV10, by Fröhlich's model and Feynman's solution of it, from the band masses, the Born charges and the vibrations at Γ, with the response to a field in r²SCAN", "program": "dft", "known_error": "In our tests on six simple semiconductors and halides, the electrons' coupling lay within 20% of the value that follows from measurements in five (listed by Devreese, arXiv:cond-mat/0004497) and was half of it in CuCl (whose measured phonon we took from memory), and holes, edges of d or f bands and compounds of Pb, Bi or Po weren't tested."}, "notes": ["Masses are in electron masses, at the polar phonons' energy from each band edge, and α is the Fröhlich coupling. The model leaves out short-range forces, which can trap a carrier whatever its α.", "Here k is in the reciprocal vectors of the cell that is given."], "caution": "Some of these results are doubtful; see the notes after them.", "values": {"electron_frohlich_coupling": null, "electron_polaron_binding_meV": null, "electron_polaron_mass_m_e": null, "hole_frohlich_coupling": 1.72, "hole_polaron_binding_meV": 51, "hole_polaron_mass_m_e": 1.3, "mean_longitudinal_polar_phonon_meV": 28}, "structure": {"cell": {"a": 15.729, "b": 7.918, "c": 7.963}, "sites": [["Sr", "4a", 0, 0, 0], ["Sr", "16g", 0.147, 0.1686, 0.3365], ["P", "8d", 0.1963, 0, 0], ["P", "8f", 0, 0.103, 0.6025]], "relaxed_in": "r²SCAN+rVV10", "starting_structure": "a guess, made by putting other elements into another crystal's structure, and relaxing or resizing it with learned potentials"}, "ground_state": {"method": "r²SCAN+rVV10", "program": "dft", "energy_above_hull_meV_per_atom": 0, "magnetic_order": "none"}, "notes_on_the_results": {"notes": ["ε∞ is 7.36 and ε₀ is 17.2, and 1/ε∞ − 1/ε₀, as a mean over directions, is 0.0776. The longitudinal polar modes that screen most lie between 18 and 35 meV.", "Electrons, at the zone-boundary point k = (0, 0, 0.5): the conductivity mass is 0.87, and α uses ⟨√m⟩² = 1.3, over 2 bands. Summed over the polar modes, α is 1.97, and with a mean phonon of 29 meV the length √(ħ/2mω) is 10.0 Å. The polaron is bound by 58.1 meV, and its mass is 1.4. With the band's anisotropy, the coupling is taken to add to the polaron's mass as α = 2.35 would in a round band. The bands' mixing, which is left out, would make the polaron heavier. By direction and band, the masses run from about 0.30 to 6.7 or more, so one mass stands for them only roughly. None of these numbers for the electrons counts as a value, since in r²SCAN+rVV10 another valley at a point near k = (0.01, 0.5, 0), or a flat stretch of the band, lies within 0.05 eV of their edge, and the model leaves that out.", "Holes, at Γ: the conductivity mass is 0.83, and α uses ⟨√m⟩² = 1.0. Summed over the polar modes, α is 1.72, and with a mean phonon of 29 meV the length √(ħ/2mω) is 11.4 Å. The polaron is bound by 50.6 meV, and its mass is 1.3. With the band's anisotropy, the coupling is taken to add to the polaron's mass as α = 2.19 would in a round band. By direction and band, the masses run from about 0.48 to 5.5 or more, so one mass stands for them only roughly.", "With so narrow a calculated gap, ε∞ and a light band's mass can be far off, and the polarons' values with them.", "The remaining notes are on the crystal's structure and ground state.", "At its size, the gap in r²SCAN+rVV10 is typically 20 to 40% too narrow, by our tests, and can be under half the real one."]}, "run_times": {"this_property": ["r²SCAN+rVV10 finite-difference Γ-point phonons with their ground state (18 atoms, 48 k-points): 2.3 min on 16 vCPUs (Intel Xeon).", "r²SCAN DFPT permittivity and Born charges with their ground state (18 atoms, 48 k-points, further k-points of its own for the field's response): 50 s on 16 vCPUs (AMD EPYC).", "r²SCAN+rVV10 single point with band energies, 3 runs (18 atoms, 3×3×3 k-mesh): from 7 s (bands at 11 k-points) to 11 s (bands at 56 k-points) on 16 vCPUs, summing to 29 s.", "Together these used 58 vCPU-minutes."]}}